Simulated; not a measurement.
{"formula": "MoIr", "space_group": "Pmma", "property": "surface energy and work function", "of": {"face": "(0 0 1)", "termination": "Ir, with Mo at 0.74 Å beneath it as cut"}, "method": {"name": "r²SCAN on a slab", "program": "dft", "known_error": "In our r²SCAN tests, work functions were 0.2 eV too low on average and up to 0.7 (37 faces of 16 crystals), and five elements' mean surface energies within 21% of measurement; compounds' are untested."}, "notes": ["The surface stress is rough: in our test on one face of a metal, it went from 0.8 to 1.9 N/m with the mesh and the thickness.", "The cut breaks 32.7 Mo–Ir (2.80 Å) and 16.4 Ir–Ir (2.79 Å) bonds per nm², for the two new faces together.", "The slab is bare and stoichiometric. A learned potential (PET-OMat) chose its cut and starting positions, from which r²SCAN relaxed it. A reconstruction may have been missed, and no other thickness was tried.", "The values leave out spin–orbit coupling."], "values": {"surface_energy_J_per_m2": 2.62, "work_function_eV": 5.02, "tensile_surface_stress_averaged_over_directions_N_per_m": 3.7, "outer_atoms_move_out_from_slab_middle_A": {"Ir": -0.07}}, "structure": {"cell": {"a": 4.43, "b": 2.76, "c": 4.819}, "sites": [["Mo", "2e", 0.25, 0, 0.1707], ["Ir", "2f", 0.25, 0.5, 0.6756]], "relaxed_in": "r²SCAN", "starting_structure": "a measured one from the Crystallography Open Database", "slab": {"atoms": 12, "thickness_A": 14.5, "surface_cell": {"a": 2.76, "b": 4.43, "gamma": 90.0}}}, "ground_state": {"method": "r²SCAN", "program": "dft", "energy_above_hull_meV_per_atom": 0, "magnetic_order": "none"}, "run_times": {"this_property": ["The learned potential PET-OMat, screening and relaxations of candidate slabs, 3 runs (at most 112 atoms): from 18 s (1 face) to 72 s (12 faces) on 16 vCPUs (Intel Xeon), summing to 1.9 min.", "r²SCAN relaxation in a fixed cell, 3 runs (cell with vacuum): from 39 s (12 atoms, 126 k-points, 3 steps) to 2.0 min (20 atoms, 84 k-points, 5 steps) on 16 vCPUs, summing to 3.9 min.", "r²SCAN single point, 3 runs (cell with vacuum): from 15 s (12 atoms, 260 k-points) to 43 s (20 atoms, 180 k-points) on 16 vCPUs, summing to 96 s.", "r²SCAN single point, 3 runs (4 atoms): from 22 s (3,640 k-points) to 97 s (3,600 k-points) on 4 vCPUs, summing to 3.0 min.", "Together these used 2.2 vCPU-hours.", "These runs were for 3 cuts of its faces together."]}}